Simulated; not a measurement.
{"formula": "CaMg2Au", "space_group": "Cmcm", "property": "optical response and colour of a metal", "method": {"name": "r²SCAN", "program": "dft", "known_error": "In our tests on 21 metals, its reflectance near 633 nm missed the measured one by 4 percentage points in the median, but by 19 to 28 in copper, TiN and AuAl₂, and in an earlier test by 38 in VN."}, "notes": ["The spectrum is that of independent particles, without local fields or spin–orbit coupling. The free electrons' damping isn't calculated, but taken as 0.1 eV. The transitions between bands are smeared by 0.1 eV, and their lifetimes, which would smooth peaks and dips, are left out.", "A reflectance is a flat surface's at normal incidence, and the colour is that of its mirror reflection in daylight. They and ε are means over polarisations. The film is free-standing and has that mean ε, and the sunlight is AM1.5G. The sphere is far smaller than the wavelength, and a value for a range is a mean over photon energy. The dip is the lowest clear local minimum from 390 to 750 nm, and its place is only rough.", "r²SCAN puts the filled d bands of Au too high, so any transitions from them begin too low, in a true metal by some tenths of an eV.", "The lowest plasmon is taken as the first energy at which ε₁ rises through zero with an ε₂ under 2, or under 5 if that zero is sharp. The strongest peak of energy loss can lie far higher. Over 8 eV ε₁ often grazes zero, so the plasmon can be many eV wide, and another zero could have counted. Its energy hasn't been tested against measurement."], "values": {"unscreened_plasma_energy_of_free_electrons_eV": 4.71, "least_unscreened_plasma_energy_over_polarisations_eV": 3.95, "polarisation_of_plasmon_and_onset": "along a", "lowest_plasmon_eV": 9.2, "interband_onset_eV": null, "reflectance_percent": {"450 nm": 70, "550 nm": 64, "633 nm": 67, "650 nm": 68}, "permittivity_at_633_nm": {"ε1": -10, "ε2": 12}, "dip_in_reflectance": {"wavelength_nm": 510, "reflectance_percent": 60}, "interband_ε2": {"0.5 eV": 112, "0.75 eV": 48, "1 eV": 31, "1.25 eV": 21, "1.5 eV": 15, "2 eV": 11, "3 eV": 5.1, "5 eV": 3.4}, "plasmonic_quality_−ε1/ε2_at_633_nm": 0.86, "colour_CIELAB": {"L*": 84, "a*": 5, "b*": -4, "C*": 7}, "sunlight_absorbed_by_an_opaque_piece_percent": 27, "daylight_through_a_10_nm_film_percent": 34, "width_of_hyperbolic_range_eV": 0.0, "absorption_of_a_small_sphere_in_water_um2_per_um3": {"400 to 700 nm": 21, "700 to 1350 nm": 4.3}, "mean_interband_ε2_from_800_to_2500_nm": 38}, "structure": {"cell": {"a": 4.305, "b": 10.709, "c": 8.279}, "sites": [["Ca", "4c", 0, 0.057, 0.25], ["Mg", "8f", 0, 0.3457, 0.0561], ["Au", "4c", 0, 0.7691, 0.25]], "relaxed_in": "r²SCAN", "starting_structure": "a calculated one from the Materials Cloud three-dimensional crystals database, as copied in the data set Massive Atomic Diversity"}, "ground_state": {"method": "r²SCAN", "program": "dft", "energy_above_hull_meV_per_atom": 0, "magnetic_order": "none"}, "notes_on_the_results": {"notes": ["The free electrons' plasma energy is 4.71 eV (5.2 along a, 3.9 along b and 4.9 along c). The plasmon is given for light polarised along a, where the crystal conducts best. With the transitions between bands, the lowest plasmon lies at 9.20 eV, where that polarisation's ε₁ rises through zero and ε₂, with the free electrons' part, is 0.98. By axis, the lowest plasmons are: none under 8 eV along a, 4.66 eV along b and none under 8 eV along c.", "Up to 8 eV, the mean ε₂ of the transitions between bands has a local peak of 3.6 at 5.2 eV. For light polarised along a, the ε₂ of the transitions between bands is already over 1 at 0.3 eV, the lowest energy that is looked at, so no onset is given. A clear window, in which it stays under 1 just above the plasmon, is looked for only where the plasmon lies under 5 eV.", "At 633 nm, depending on the polarisation, it reflects 70% along a, 61% along b and 70% along c, a contrast of 9 points.", "Between 0.5 and 5 eV, a small sphere of it in water absorbs with its most prominent peak at 3.90 eV, where its cross-section for each volume is 173 μm² per μm³ and ε is −3.5 + 1.9i for the polarisation that absorbs most. The sphere's plasmon needs ε₁ near −3.5 and a small ε₂.", "From 4.66 eV to 5.65 eV, ε₁ is negative for one polarisation and positive for another. But to count as hyperbolic it has to be larger in size than ε₂ in both, and no such range is 0.05 eV wide. Within that stretch it comes nearest at 5.08 eV, where ε is −0.86 + 3.7i along a, 1.3 + 3.1i along b and −1.7 + 4.0i along c."]}, "run_times": {"this_property": ["r²SCAN single point with independent-particle optics (8 atoms, 320 k-points, 64 empty bands): 13 min on 4 vCPUs (AMD EPYC)."]}}